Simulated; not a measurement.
{"formula": "Sr2La2CuMnO8", "space_group": "C2/m", "property": "relaxed structure and formation energy", "method": {"name": "r²SCAN+U (U = 3 eV on Cu and 1.7 eV on Mn)", "program": "dft", "known_error": "On oxides, oxysalts and halides of mono- and divalent Cu in our tests, each left out of the fit of its elements' energies, it missed measured formation enthalpies by 0.02 eV per atom on average. Its competing phases and elements may have used any of our builds. Put on one zero, their energies agreed within 0.13 meV per atom in nine of ten, but about one magnetic run in fifty ended in another state."}, "notes": ["A learned potential took the relaxation's first steps, and DFT finished it. No distortion of lower symmetry was looked for, except any that an order of spins or orbitals brings, so the crystal may be unstable against one.", "The hull is built from a list of measured and predicted phases of these elements, in the same method. Most of those were relaxed by a learned potential and then loosely by DFT, which in a few left the potential's cell as it was.", "The energies of the metals with a U, and of O₂, F₂ and Cl₂, each have a shift that is fitted to measured formation enthalpies.", "A label such as Sr1 counts that element's sites, in the structure's order.", "The formation energy is relative to fcc Sr (ferromagnetic in r²SCAN, unlike the real metal; the moments lower that metal by about 8 meV per Sr atom), double hcp La, Cu's fitted energy, Mn's fitted energy and O₂'s fitted energy.", "Its gap is called direct or indirect in the zone of the magnetic cell, which is twice as large as the crystal's primitive cell and folds its bands.", "In our tests on ten oxides and oxychlorides of divalent Cu, the gap in r²SCAN with a U missed measured ones by 0.4 eV on average, and was from 1.0 too narrow to 0.4 too wide.", "r²SCAN+U can choose the wrong magnetic order, or give one to a crystal that really has none.", "Where Cu is beyond divalent, the gap and the moments can be false: r²SCAN with a U gave both to LaCuO₃, whose films are paramagnetic metals (Wang et al., arXiv:2504.07369, 2025)."], "caution": "Some of these results are doubtful; see the notes after them.", "values": {"formation_energy_eV_per_atom": -2.839, "energy_above_hull_meV_per_atom": 7, "band_gap_eV": 0.84, "gap_is_direct": false, "least_direct_gap_eV": 0.92, "density_g_per_cm3": 6.26, "volume_Å3_per_atom": 13.26, "magnetic_order": "antiferromagnetic", "kind_of_order_is_decided_in_this_method": true, "net_moment_μB_per_formula_unit": 0.0, "dimensions_of_bonding": 3, "is_polar": false, "nearest_neighbours_Å": {"Mn–O": 1.85, "Cu–O": 1.89, "La–O": 2.29, "Sr–O": 2.59}, "neighbours": {"Sr1": "9 O at 2.59 to 2.77 Å", "Sr2": "9 O at 2.59 to 2.74 Å", "La1": "9 O (1 at 2.32 and 8 at 2.61 to 2.75 Å)", "La2": "9 O at 2.29 to 2.69 Å", "Cu": "6 O (4 at 1.89 to 1.96 and 2 at 2.33 to 2.40 Å) [CuO₆ octahedron, uneven bonds, angles 88 to 94°]", "Mn": "6 O at 1.85 to 2.01 Å [MnO₆ octahedron]", "O1": "2 Mn at 1.90 Å (180° apart) and 4 Sr at 2.64 Å", "O2": "2 Cu at 1.93 Å (180° apart) and 4 La at 2.61 Å", "O3": "1 Mn at 1.85 Å, 1 Cu at 1.96 Å (Mn–O–Cu 178°), 2 La at 2.60 Å and 2 Sr at 2.65 Å", "O4": "1 Mn at 2.01 Å, 3 Sr (1 at 2.59 and 2 at 2.74 Å) and 2 La at 2.69 Å", "O5": "1 Mn at 1.95 Å and 5 Sr (1 at 2.59, 2 at 2.68 and 2 at 2.74 Å)", "O6": "5 La (1 at 2.32, 2 at 2.69 and 2 at 2.75 Å) and 1 Cu at 2.40 Å", "O7": "3 La (1 at 2.29 and 2 at 2.68 Å), 1 Cu at 2.33 Å and 2 Sr at 2.77 Å", "O8": "2 Mn at 1.89 Å (177° apart), 3 Sr (1 at 2.63, 1 at 2.66 and 1 at 2.73 Å) and 1 La at 2.64 Å", "O9": "2 Cu at 1.89 Å (176° apart), 3 La (1 at 2.54, 1 at 2.61 and 1 at 2.63 Å) and 1 Sr at 2.62 Å"}, "shortest_distances_of_other_pairs_Å": {"Sr–Cu": 3.19, "La–Cu": 3.2, "Sr–Mn": 3.21, "La–Mn": 3.27, "La–La": 3.59, "Sr–La": 3.63, "Sr–Sr": 3.67, "Cu–Cu": 3.78, "Mn–Mn": 3.78, "Cu–Mn": 3.8}, "lowest_mixture_of_other_formulas": [{"formula": "Sr4CuMn2O9", "space_group": "P1", "share_of_atoms": 0.571, "formation_energy_eV_per_atom": -2.513, "structure_is_from": "the Materials Project"}, {"formula": "La2CuO4", "space_group": "I4/mmm", "share_of_atoms": 0.25, "formation_energy_eV_per_atom": -2.946, "structure_is_from": "the Materials Project"}, {"formula": "La2O3", "space_group": "P-3m1", "share_of_atoms": 0.179, "formation_energy_eV_per_atom": -3.771, "structure_is_from": "the Materials Project"}], "energy_above_that_mixture_meV_per_atom": 7}, "structure": {"cell": {"a": 13.447, "b": 3.785, "c": 15.249, "beta": 106.96}, "sites": [["Sr", "4i", 0.3531, 0, 0.2167], ["Sr", "4i", 0.3572, 0, 0.9635], ["La", "4i", 0.3606, 0, 0.4641], ["La", "4i", 0.3648, 0, 0.7113], ["Cu", "4i", 0.0062, 0, 0.6277], ["Mn", "4i", 0.0045, 0, 0.8767], ["O", "2a", 0, 0, 0], ["O", "2c", 0, 0, 0.5], ["O", "4i", 0.0033, 0, 0.7552], ["O", "4i", 0.1516, 0, 0.1683], ["O", "4i", 0.1562, 0, 0.9156], ["O", "4i", 0.1805, 0, 0.4199], ["O", "4i", 0.187, 0, 0.6655], ["O", "4i", 0.501, 0, 0.8755], ["O", "4i", 0.4989, 0, 0.3746]], "relaxed_in": "r²SCAN+U (U = 3 eV on Cu and 1.7 eV on Mn)", "before_relaxation": {"source": "a calculated one from the Alexandria database", "space_group": "C2/m", "cell": {"a": 13.432, "b": 3.86, "c": 15.402, "beta": 107.07}, "sites": [["Sr", "4i", 0.3533, 0, 0.2156], ["Sr", "4i", 0.3579, 0, 0.9647], ["La", "4i", 0.3585, 0, 0.463], ["La", "4i", 0.3656, 0, 0.7124], ["Cu", "4i", 0.0037, 0, 0.6246], ["Mn", "4i", 0.0041, 0, 0.875], ["O", "2a", 0, 0, 0], ["O", "2c", 0, 0, 0.5], ["O", "4i", 0.0023, 0, 0.7491], ["O", "4i", 0.1555, 0, 0.1733], ["O", "4i", 0.1592, 0, 0.9143], ["O", "4i", 0.1785, 0, 0.422], ["O", "4i", 0.1857, 0, 0.6596], ["O", "4i", 0.4994, 0, 0.8722], ["O", "4i", 0.4999, 0, 0.3776]]}}, "notes_on_the_results": {"notes": ["Through its 9 O, Sr1 shares faces with 3 Sr, 2 La, 2 Cu and 2 Mn, edges with 2 Sr and 2 La, and corners with 3 Sr, 5 La and 1 Mn. Through its 9 O, Sr2 shares faces with 4 Sr, 1 La and 4 Mn, edges with 4 Sr, and corners with 5 Sr, 3 La and 1 Mn. Through its 9 O, La1 shares faces with 1 Sr, 4 La and 4 Cu, edges with 4 La, and corners with 3 Sr, 5 La and 1 Cu. Through its 9 O, La2 shares faces with 2 Sr, 3 La, 2 Cu and 2 Mn, edges with 2 Sr and 2 La, and corners with 5 Sr, 3 La and 1 Cu. Through its 6 O, Cu shares faces with 2 Sr and 6 La, and corners with 2 La, 3 Cu (Cu–O–Cu 176 to 180°) and 1 Mn. Through its 6 O, Mn shares faces with 6 Sr and 2 La, and corners with 2 Sr, 1 Cu and 3 Mn (Mn–O–Mn 177 to 180°).", "Another structure of this formula, one from the Materials Project in space group P4/mmm, lies 56 meV per atom above the crystal.", "Occupations of the d shells' natural orbitals, out of 1 for each spin, with U = 3 eV on Cu and 1.7 eV on Mn: Cu, majority 1.00 × 2, 0.99, 0.98, 0.96 and minority 1.00, 0.99 × 2, 0.98, 0.40; Mn, majority 0.99 × 3, 0.52, 0.46 and minority 0.32, 0.30, 0.15, 0.14 × 2.", "The electrons with a U may settle in several states, and this is the lowest that a search found in this cell."]}, "run_times": {"relaxation_and_ground_state": ["The learned potential PET-OMat, first guess at the structure, which DFT may not use (28 atoms): 10 s on 4 vCPUs (AMD EPYC).", "r²SCAN+U single point, 40 runs: from 12 s (28 atoms, 80 k-points, light settings) to 2.6 min (56 atoms, 96 k-points, spin-polarised) on 16 vCPUs (AMD EPYC), summing to 27 min.", "r²SCAN+U search for the lowest filling of the orbitals (28 atoms, 12 k-points, spin-polarised, light settings): 8.2 min on 4 vCPUs (AMD EPYC).", "r²SCAN+U search for the lowest filling of the orbitals (56 atoms, 6 k-points, spin-polarised, light settings): 25 s on 16 vCPUs (AMD EPYC).", "r²SCAN+U relaxation, 5 runs (spin-polarised): from 70 s (56 atoms, 30 k-points, 5 steps) to 1.7 min (56 atoms, 30 k-points, 7 steps) on 16 vCPUs (AMD EPYC), summing to 7.1 min.", "r²SCAN+U single point with band energies, 3 runs (56 atoms, 96 k-points, spin-polarised): from 2.2 min (bands at 30 k-points) to 4.8 min (bands at 134 k-points) on 16 vCPUs (AMD EPYC), summing to 10 min.", "Together these used 12 vCPU-hours."]}}